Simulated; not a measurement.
{"formula": "Pd4PtZn3", "space_group": "Pmmm", "property": "relaxed structure and formation energy", "method": {"name": "r²SCAN", "program": "dft", "known_error": "On alloys and other crystals with few anions or none in our tests, it missed measured formation enthalpies by 0.05 eV per atom and volumes by 1.5% on average. Its competing phases and elements may have used any of our builds. Put on one zero, their energies agreed within 0.13 meV per atom in nine of ten, but about one magnetic run in fifty ended in another state."}, "notes": ["A learned potential took the relaxation's first steps, and DFT finished it. No distortion of lower symmetry was looked for, except any that an order of spins or orbitals brings, so the crystal may be unstable against one.", "The values with spin–orbit coupling rest on a further run, with no atom moved. All the others leave it out.", "The hull is built from a list of measured and predicted phases of these elements, in the same method. Most of those were relaxed by a learned potential and then loosely by DFT, which in a few left the potential's cell as it was.", "In our tests the cohesive energies of 22 transition metals missed by 0.4 eV per atom on average, and a compound carries its elements' errors in proportion.", "The states at the Fermi level are averaged over about 0.1 eV.", "A label such as Pd1 counts that element's sites, in the structure's order.", "The formation energy is relative to fcc Pd (ferromagnetic in r²SCAN, unlike the real metal; the moments lower that metal by about 10 meV per Pd atom), fcc Pt and hcp Zn.", "Our list of phases has no other structure of this formula, so none was compared."], "structure": {"cell": {"a": 3.444, "b": 4.085, "c": 8.169}, "sites": [["Pd", "1a", 0, 0, 0], ["Pd", "1c", 0, 0, 0.5], ["Pd", "2r", 0, 0.5, 0.2631], ["Pt", "1f", 0.5, 0.5, 0], ["Zn", "1h", 0.5, 0.5, 0.5], ["Zn", "2s", 0.5, 0, 0.241]], "relaxed_in": "r²SCAN", "before_relaxation": {"source": "a calculated one from the Alexandria database", "space_group": "Pmmm", "cell": {"a": 3.463, "b": 4.137, "c": 8.283}, "sites": [["Pd", "1a", 0, 0, 0], ["Pd", "1c", 0, 0, 0.5], ["Pd", "2r", 0, 0.5, 0.2624], ["Pt", "1f", 0.5, 0.5, 0], ["Zn", "1h", 0.5, 0.5, 0.5], ["Zn", "2s", 0.5, 0, 0.241]]}}, "values": {"formation_energy_eV_per_atom": -0.465, "energy_above_hull_meV_per_atom": 53, "cohesive_energy_eV_per_atom": 3.78, "band_gap_eV": 0.0, "states_at_fermi_level_per_eV_per_atom": 0.3, "unenhanced_sommerfeld_coefficient_mJ_per_K2_per_mol_of_atoms": 0.72, "density_g_per_cm3": 11.8, "volume_Å3_per_atom": 14.37, "magnetic_order": "none", "formation_energy_with_spin_orbit_eV_per_atom": -0.457, "band_gap_with_spin_orbit_eV": 0.0, "states_at_fermi_level_with_spin_orbit_per_eV_per_atom": 0.33, "dimensions_of_bonding": 3, "is_polar": false, "nearest_neighbours_Å": {"Pd–Zn": 2.59, "Pd–Pt": 2.67}, "neighbours": {"Pd1": "4 Zn at 2.62 Å, 4 Pt at 2.67 Å and 4 Pd at 2.96 Å [cuboctahedron]", "Pd2": "8 Zn (4 at 2.67 and 4 at 2.73 Å) and 4 Pd at 2.81 Å [cuboctahedron]", "Pd3": "6 Zn (2 at 2.59 and 4 at 2.68 Å), 2 Pt at 2.75 Å and 4 Pd (2 at 2.81 and 2 at 2.96 Å) [cuboctahedron]", "Pt": "8 Pd (4 at 2.67 and 4 at 2.75 Å) and 4 Zn at 2.84 Å [cuboctahedron]", "Zn1": "8 Pd (4 at 2.59 and 4 at 2.67 Å) and 4 Zn at 2.94 Å [cuboctahedron]", "Zn2": "8 Pd (2 at 2.62, 4 at 2.68 and 2 at 2.73 Å), 2 Pt at 2.84 Å and 2 Zn at 2.94 Å [cuboctahedron]"}, "shortest_distances_of_other_pairs_Å": {"Pt–Pt": 3.44}, "lowest_mixture_of_other_formulas": [{"formula": "Pd2Zn", "space_group": "Pnma", "share_of_atoms": 0.75, "formation_energy_eV_per_atom": -0.48, "structure_is_from": "the Materials Project"}, {"formula": "PtZn", "space_group": "P4/mmm", "share_of_atoms": 0.25, "formation_energy_eV_per_atom": -0.632, "structure_is_from": "the Materials Project"}], "energy_above_that_mixture_meV_per_atom": 53}, "notes_on_the_results": {"notes": ["No lower state came from starting with parallel or opposed spins."]}, "run_times": {"relaxation_and_ground_state": ["The learned potential PET-MAD, first guess at the structure, which DFT may not use (8 atoms): 13 s on 4 vCPUs (Intel Xeon).", "r²SCAN single point, 10 runs (8 atoms): from 7 s (320 k-points, light settings) to 22 s (792 k-points) on 4 vCPUs (AMD EPYC), summing to 1.9 min.", "r²SCAN single point, 5 runs (16 atoms, spin-polarised, light settings): from 9 s (147 k-points) to 15 s (160 k-points) on 16 vCPUs (AMD EPYC), summing to 62 s.", "r²SCAN relaxation, 2 runs (8 atoms, 6 steps): 11 s (320 k-points) and 17 s (792 k-points) on 16 vCPUs (AMD EPYC).", "r²SCAN single point with band energies (8 atoms, 360 k-points, bands at 304 k-points): 9 s on 16 vCPUs (AMD EPYC).", "r²SCAN single point with density of states (8 atoms, 216 k-points, 1,728-point k-mesh for the density of states): 13 s on 16 vCPUs (AMD EPYC).", "r²SCAN+SOC single point with density of states (8 atoms, 216 k-points, 1,728-point k-mesh for the density of states): 33 s on 16 vCPUs (AMD EPYC).", "Together these used 47 vCPU-minutes."]}}